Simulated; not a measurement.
{"formula": "ScZr2Zn2", "space_group": "Cmcm", "property": "orbital make-up of the electronic states", "method": {"name": "r²SCAN, with Löwdin's projections of the states", "program": "our DFT code", "known_error": "In our tests on 61 crystals, our DFT code and VASP agreed within 0.05 eV on a centre and 1 point on a share nine times in ten, but another choice of orbitals often changes a share by 10 to 60% of itself, and typically moves a centre by 0.1 eV, or by 0.3 for an early metal's d and 0.7 for a metal's p."}, "notes": ["Our DFT code projects the states on free atoms' orbitals, made orthogonal by Löwdin's method, and our own script averages over energy, so counts and shares are approximate.", "A shell's centre is the mean energy of the middle 80% of its filled states, over all its element's atoms, and its marks are the means around their 10% and 90% points. Its count includes its share of the bonds, so a formally empty shell has one too.", "In our tests against measurement (in arXiv:1505.05245 and arXiv:2007.11150), r²SCAN put the d states of Zn and Cd 1.6 to 3.2 eV too high.", "Energies are from the Fermi level, and states are counted down to −17 eV. A shell may have gaps between its marks, so its centre is a mean and needn't be a level. Weight in a distant band can pull a mark far out, and the centre too.", "Densities of states are of both spins, and are converged to about 5%, except beside narrow peaks and in dips. Those at the Fermi level are averaged over about 0.1 eV, so beside a steep edge they take in its tail.", "The rest of the states lies in shells that aren't named, such as most elements' outer s, or in no orbital, as between the atoms. Most metals' empty p shells aren't projected on, so their neighbours' counts and shares take in part of that weight.", "The d shell of Sc is wide enough to take in part of the neighbours' states, so its weight in the filled states and at the Fermi level can be too high."], "values": {"filled_shells": {"Sc 3d": {"electrons_per_atom": 2.0, "centre_eV": -1.55, "lower_mark_eV": -4.4, "upper_mark_eV": -0.3}, "Zr 4d": {"electrons_per_atom": 3.4, "centre_eV": -1.56, "lower_mark_eV": -4.1, "upper_mark_eV": -0.4}, "Zn 3d": {"electrons_per_atom": 9.9, "centre_eV": -7.29, "lower_mark_eV": -7.5, "upper_mark_eV": -7.1}}, "states_at_the_fermi_level_per_eV_per_atom": 0.66, "mean_states_per_eV_per_atom_in_ranges_from_the_fermi_level": {"−1.5 to 0 eV": 0.8, "−0.3 to 0 eV": 0.61, "0 to 0.3 eV": 0.59, "0 to 1.5 eV": 0.93}, "shares_at_the_fermi_level_percent": {"Zr 4d": 54, "Sc 3d": 26, "Zn 3d": 1, "the rest": 19}, "states_at_the_fermi_level_per_eV_per_atom_of_its_element": {"Sc 3d": 0.86, "Zr 4d": 0.9, "Zn 3d": 0.013}}, "structure": {"cell": {"a": 3.313, "b": 24.751, "c": 4.743}, "sites": [["Sc", "4c", 0, 0.1475, 0.25], ["Zr", "4c", 0, 0.7668, 0.25], ["Zr", "4c", 0, 0.9549, 0.25], ["Zn", "4c", 0, 0.3635, 0.25], ["Zn", "4c", 0, 0.5524, 0.25]], "relaxed_in": "r²SCAN", "starting_structure": "a calculated one from the Alexandria database"}, "ground_state": {"method": "r²SCAN", "program": "our DFT code", "energy_above_hull_meV_per_atom": 29, "magnetic_order": "none"}, "notes_on_the_results": {"notes": ["Within 1.5 eV of the Fermi level the density of states, per eV and atom and averaged over about 0.1 eV, is highest (1.36) at +1.20 eV. Within 1.5 eV of the Fermi level it is lowest (0.54) at +0.25 eV."]}, "run_times": {"this_property": ["Our DFT code, r²SCAN single point with density of states (10 atoms, 968 k-points, 5,600-point k-mesh for the density of states): 70 s on 16 vCPUs (AMD EPYC)."]}}